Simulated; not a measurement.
{"formula": "CuAl(SO4)2Cl·14H2O", "space_group": "P-1", "property": "band gap", "method": {"name": "HSE06, without phonons or spin–orbit coupling", "program": "dft", "known_error": "In our tests on nine magnetic oxides of copper, HSE06's gap was always wider than the measured one, by 1.4 eV on average."}, "notes": ["The least direct gap is taken within one spin.", "Excitations within a partly filled d shell can absorb light far below this gap.", "Coordinates of k are in the reciprocal axes of the conventional cell.", "The remaining notes are on the crystal's structure and ground state.", "r²SCAN+rVV10 can choose the wrong magnetic order, or give one to a crystal that really has none."], "caution": "The crystal's structure or ground state is in some doubt; see the notes after the results.", "structure": {"cell": {"a": 6.173, "b": 6.253, "c": 13.076, "alpha": 82.81, "beta": 87.81, "gamma": 85.55}, "sites": [["Cu", "1a", 0, 0, 0], ["Al", "1f", 0.5, 0, 0.5], ["H", "2i", 0.0035, 0.3868, 0.9018], ["H", "2i", 0.041, 0.79, 0.8126], ["H", "2i", 0.0837, 1.0359, 0.7814], ["H", "2i", 0.1257, 0.1925, 0.4696], ["H", "2i", 0.2096, 0.3503, 0.9726], ["H", "2i", 0.1717, 0.1914, 0.5896], ["H", "2i", 0.2737, 0.7022, 0.5938], ["H", "2i", 0.3544, 0.9944, 0.106], ["H", "2i", 0.3508, 0.786, 0.367], ["H", "2i", 0.3628, 0.7861, 0.0426], ["H", "2i", 0.379, 0.2762, 0.1812], ["H", "2i", 0.3907, 0.8597, 0.821], ["H", "2i", 0.4197, 0.0148, 0.3071], ["H", "2i", 0.4685, 0.3763, 0.3984], ["S", "2i", 0.0702, 0.5121, 0.3062], ["Cl", "1e", 0.5, 0.5, 0], ["O", "2i", 0.0204, 0.6667, 0.6234], ["O", "2i", 0.077, 0.2898, 0.6961], ["O", "2i", 0.0676, 0.2982, 0.9623], ["O", "2i", 0.0973, 0.4462, 0.201], ["O", "2i", 0.1208, 0.9087, 0.8307], ["O", "2i", 0.2164, 0.1228, 0.5271], ["O", "2i", 0.2862, 0.5514, 0.3435], ["O", "2i", 0.2897, 0.9282, 0.0507], ["O", "2i", 0.3999, 0.9293, 0.3764], ["O", "2i", 0.4228, 0.7322, 0.5679], ["O", "2i", 0.451, 0.1317, 0.1945]], "relaxed_in": "r²SCAN+rVV10", "starting_structure": "a measured one from the Crystallography Open Database"}, "values": {"band_gap_eV": 4.9, "gap_type": "between opposite spins", "valence_top_at": "zone-boundary point k = (0.5, 0, 0)", "conduction_bottom_at": "Γ", "least_direct_gap_eV": 4.93, "least_direct_gap_at": "Γ", "sizes_of_the_largest_moments_within_atomic_spheres_μB": {"Cu": 0.81}}, "ground_state": {"method": "r²SCAN+rVV10", "program": "dft", "energy_above_hull_meV_per_atom": 1, "band_gap_eV": 1.74, "magnetic_order": "ferromagnetic", "kind_of_order_is_decided_in_this_method": false}, "notes_on_the_results": {"notes": ["The valence top is in the majority spin, and the conduction bottom in the other.", "The remaining notes are on the crystal's structure and ground state.", "The magnetic order is undecided, since the lowest states are too close to rank with confidence.", "The gap depends on the order: in r²SCAN+rVV10 and on the same k-points, another state, with opposed spins and no net moment, has a gap that is 0.06 eV wider."]}, "run_times": {"this_property": ["HSE06 single point with band energies (55 atoms, 16 k-points, bands at 4 k-points, spin-polarised): 68 s on 16 vCPUs (AMD EPYC)."]}}